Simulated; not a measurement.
{"defect": "interstitial H", "place": "0.2 Å into the Ge from interface 1, the upper (001) face of Ge under Al₂O₃", "stack": "Al₂O₃ on Ge(001)", "series": ["interstitial H in a stack of Al₂O₃ on Ge(001), by its depth at interface 1, the upper (001) face of Ge under Al₂O₃"], "model": "The clean cell has 242 atoms and is 11.4 × 11.4 Å in the plane. It repeats 17 Å of Ge and 13 Å of amorphous Al₂O₃, with no vacuum. The cell is a periodic stack of 17 Å of Ge(001), at its own r²SCAN lattice in the plane, and 13 Å of amorphous Al₂O₃, of about 3.1 g/cm³. The channel's two faces have 25 Ge–O and 4 Ge–H bonds, and 2 Ge–Ge between their own atoms. The film has just enough oxygen to close every shell. The learned potentials NEP89 and PET-MAD melted the film and cooled it over about 140 ps, with restraints that kept the faces' chosen bonds, the layers and a small dipole, and kept it from crystallising. It was chosen from several such quenches for a clean gap and a weak field in the channel, in r²SCAN. r²SCAN made and undid 12 defects in it, to let it settle, and relaxed its atoms and its period. A real interface has many local structures, and this is only one model. ", "method": "Plane-wave PAW DFT in our DFT code, with waves that fade out about a cutoff of 510 eV and end at 561, the one k-point (¼, ¼, ¼) and 0.01 eV of Gaussian smearing. The meta-GGA r²SCAN and the screened hybrid HSE06 each relaxed all the atoms, at a fixed lattice. The learned potential PET-MAD, which knows no charge, relaxed 112 starts near this site and proposed 32 forms. Rough neutral single points, and then the relaxed states' orbitals, suggested which charges could be stable with the Fermi level between about -1.6 and 2.5 eV on HSE06's scale below. No charge past ±4 was tried, nor past ±2 in a cell that differs from the clean one only by an O atom or an added H. r²SCAN relaxed the likeliest forms, and some that were built by rule, with the charge +1, 0 or −1. In each charge that it held, it also relaxed any new form among the lowest two that another learned potential found from those forms and 32 or more distortions. That search had two rounds, whose starts and forms are counted together, repeats included. The second had more and other distortions, and handed up to twice as many forms to r²SCAN. HSE06 relaxed the lowest of them and further starts, with the charge +1, 0 or −1. Each charge's lowest state was then solved again, in every functional, with a free spin and a search for lower electronic states. A charge counts only if it stays at the defect. Its periodic images are removed by this study's own solution of Komsa and Pasquarello's model, with a Gaussian charge and a fitted dipole between layers of calculated permittivity, lined up at the far atoms. As a check, HSE06 relaxed each state again in a cell of twice the area, without that search. A layer's band edges are calculated apart, in the same functional on a k-mesh, and lined up by the potential at its inner atoms. They are the bulk material's, and lack a thin layer's confinement, though a monolayer's are those of the lone sheet. A crystal's have r²SCAN's shift from spin–orbit coupling, which nothing else has, and a glass's lie in the tails of its bands. No energy has vibrations or temperature.", "known_errors": "Against 10 measured levels of dangling bonds at Si and SiC under SiO₂, HSE06 was 0.58 eV off on average (28% of the gap). That failed our check, as it did no better between like cases than predicting no change. On Si its +1/0 levels were on average 0.31 eV too low (28%), and its 0/−1 levels 0.13 eV too high (12%). On SiC those of a C adatom over a second-layer C, which may not be the measured centre, were 2.01 eV too high (62%). Against 46 measured levels of main-group defects in bulk crystals, placed in the middle of such stacks' channels, HSE06 gave a value for 43, and was 0.13 eV off on average (7% of the gap). That missed our marks, but beat predicting no change between like cases. Against 24 measured levels of transition metals placed likewise, HSE06 was 0.18 eV off on average (13% of the gap). That passed our check. Against 9 measured levels in insulators, which are less surely assigned, HSE06 gave a value for 7, and was 0.54 eV off on average (8% of the insulator's calculated gap), mostly too low. That missed our marks, but beat predicting no change between like cases. Against 36 measured valence offsets at insulators, HSE06 was 0.73 eV off on average (36% of their size), mostly too low. That missed our marks, but beat predicting no change between like cases. HSE06's isotropic hyperfine couplings were a median of 22% from 9 measured ones. That missed our marks, but beat predicting no change between like cases. This stack's HSE06 barrier for holes from Ge into amorphous Al₂O₃, as a mean over its interfaces, is 0.90 eV (28%) under one laboratory's measurement. A 4×4 k-mesh moved r²SCAN's formation energies of seven defects by up to 0.03 eV (about 1%) in a stack on Si that is 12 Å wide, and a Si vacancy's by 0.18 eV (about 5%) in one of 11 Å. The search for forms had one round unless the method says two, and it can miss a lower one, above all in a glass. After one round, a harder search put some charge over 0.1 eV lower in r²SCAN in 18 of 70 random defects, by 0.55 eV on average (19% of those formation energies) and up to 1.3. After two, a third round did so in 8 of 50 others, by 0.47 eV on average (23% of those formation energies) and up to 1.0. A state with fewer than two unpaired electrons had our DFT code's light search for lower electronic states, and its standard one lowered none of 180 such states. In 139 defects, VASP's r²SCAN levels on the same structures differed by 0.02 eV on average (0.8% of the first layer's HSE06 gap).", "notes": ["In charge 0 and −1 the atoms ended in different forms in HSE06 and r²SCAN, so part of their difference is one of structure.", "A cell of twice the area moves HSE06's energy of charge 0 by +0.27 eV, so the values aren't converged to better than that.", "In charge +1 it lies 1.9 Å into the amorphous Al₂O₃ from interface 1, the upper (001) face of Ge under Al₂O₃.", "At a level outside the gap of Ge, one of the two charges would in time give its carrier to those bands. It stays at the defect here, since this thin cell's gap is wider or its own atoms hold it."], "conventions": "Edges, levels and orbitals count from each functional's own valence edge of Ge, where that layer comes nearest to the defect. A formation energy has the Fermi level there, and exchanges atoms with H₂ molecules. Atoms keep their numbers in the clean stack. The near atoms' places count from the defect's centre, with z across the layers. Each is at its periodic image nearest that, so a bond may cross the cell's edge. An IAO charge is an atom's charge in our DFT code's intrinsic atomic orbitals. A distortion includes any shift of whole layers against each other, which so small a cell can exaggerate.", "band_edges_eV": {"HSE06": {"Ge": {"valence": 0.0, "conduction": 0.67}, "amorphous Al₂O₃": {"valence": -2.28, "conduction": 3.16}}, "HISS": {"Ge": {"valence": 0.0, "conduction": 0.93}, "amorphous Al₂O₃": {"valence": -2.7, "conduction": 3.81}}, "TASK": {"Ge": {"valence": 0.0}, "amorphous Al₂O₃": {"valence": -1.81, "conduction": 4.3}}, "r²SCAN": {"Ge": {"valence": 0.0, "conduction": 0.26}, "amorphous Al₂O₃": {"valence": -1.65, "conduction": 2.72}}, "G₀W₀ from HSE06, in the bulk crystal, on HSE06's scale, with no like correction to the defect's levels": {"known_error": "G₀W₀'s edges aren't shown to be better than the hybrids'.", "Ge": {"valence": -0.51, "conduction": 0.27}}}, "lowest held charges as the Fermi level rises through the gap of Ge": {"HSE06": ["+1"], "HISS": ["+1"], "TASK": ["+1", "−1"], "r²SCAN": ["+1"]}, "charge_transition_levels": [{"charges": "+1/0", "eV": {"HSE06": 1.64, "HISS": 1.65, "TASK": 1.38}, "against Ge": {"over the conduction edge": ["HSE06", "HISS", "TASK", "r²SCAN"]}, "in_HSE06": {"both_charges_can_be_the_lowest": false, "mass_weighted_distortion_angstrom_root_u": 13.0, "note": "The two charges differ in their bonds, so the distortion and any relaxation energy include that rebonding, which may have a barrier.", "from the edges of Ge, eV": {"over_valence": 1.64, "under_conduction": -0.97}, "from the edges of amorphous Al₂O₃, eV": {"over_valence": 3.91, "under_conduction": 1.52}, "eV in a cell of twice the area": 1.93}}, {"charges": "+1/−1", "eV": {"HSE06": 0.84, "HISS": 0.93, "TASK": 0.68}, "against Ge": {"over the conduction edge": ["HSE06", "HISS", "r²SCAN"], "in the gap": ["TASK"]}, "in_HSE06": {"both_charges_can_be_the_lowest": true, "mass_weighted_distortion_angstrom_root_u": 12.9, "note": "The two charges differ in their bonds, so the distortion and any relaxation energy include that rebonding, which may have a barrier.", "from the edges of Ge, eV": {"over_valence": 0.84, "under_conduction": -0.18}, "from the edges of amorphous Al₂O₃, eV": {"over_valence": 3.12, "under_conduction": 2.32}, "eV in a cell of twice the area": 0.87}}, {"charges": "0/−1", "eV": {"HSE06": 0.05, "HISS": 0.21, "TASK": -0.03}, "against Ge": {"in the gap": ["HSE06", "HISS"], "under the valence edge": ["TASK", "r²SCAN"]}, "in_HSE06": {"both_charges_can_be_the_lowest": false, "mass_weighted_distortion_angstrom_root_u": 3.5, "from the edges of Ge, eV": {"over_valence": 0.05, "under_conduction": 0.62}, "from the edges of amorphous Al₂O₃, eV": {"over_valence": 2.33, "under_conduction": 3.11}, "at the fixed atoms of charge 0": {"vertical_level_eV": 0.28, "relaxation_energy_eV": 0.23}, "eV in a cell of twice the area": -0.19}}], "U = E(q+1) + E(q−1) − 2E(q), in eV, by q": {"0": {"HSE06": -1.59, "HISS": -1.44, "TASK": -1.4}}, "charge_states": [{"charge": "+1", "formation_energy_eV": {"r²SCAN": -0.63}, "in_HSE06": {"net_spin_moment_mu_B": 0, "atoms": [{"atom": "H243", "bonds_angstrom": {"O206": 0.996}, "iao_charge": 0.38}], "new_bonds_angstrom": {"O206–H243": 1.0}, "largest_move_of_a_host_atom_angstrom": {"within 5 Å": 0.36, "beyond": 0.04}, "included_correction_for_periodic_images_eV": 0.09, "near_atoms_angstrom": {"O97": [0.29, 0.74, 0.57], "Ge89": [-0.9, -0.7, 0.02], "Ge90": [1.63, 1.63, -0.41], "O100": [-1.12, -1.5, 1.54], "Ge83": [0.19, -2.35, -1.6], "Al237": [0.37, 1.96, 2.06], "Ge86": [-2.71, 0.47, -1.38], "O223": [-1.42, 1.88, 2.47], "Ge82": [3.18, 0.35, -1.8], "Ge81": [0.32, 3.14, -1.88], "Ge74": [1.67, -1.07, -3.13], "Ge73": [-1.28, 1.7, -3.07], "Al168": [-1.25, -2.59, 2.9], "O103": [1.9, -3.56, 1.18], "O146": [1.01, 1.85, 3.71], "Ge92": [1.32, -4.17, -0.37], "H243": [0.59, -3.86, 2.11], "O206": [-0.26, -4.14, 2.54]}}, "change of HSE06's formation energy in a cell of twice the area, eV": -0.03, "higher_forms_without_the_electronic_search": {"r²SCAN": [{"eV_higher": 0.88, "net_spin_moment_mu_B": 0, "new_bonds_angstrom": {"Ge84–H243": 1.53, "Ge92–O206": 1.9}, "broken_bonds_angstrom": {"Ge84–Ge92": 3.98}}, {"eV_higher": 1.21, "net_spin_moment_mu_B": 0, "new_bonds_angstrom": {"Ge92–O206": 1.91, "O103–H243": 0.99}, "broken_bonds_angstrom": {"Ge84–Ge92": 3.85}}, {"eV_higher": 1.42, "net_spin_moment_mu_B": 0, "new_bonds_angstrom": {"Ge83–H243": 1.59, "Ge89–H243": 1.9}, "broken_bonds_angstrom": {"Ge83–Ge89": 3.47}}, {"eV_higher": 1.89, "net_spin_moment_mu_B": 0, "new_bonds_angstrom": {"Ge83–H243": 1.58}, "broken_bonds_angstrom": {"Ge83–Ge89": 3.37}}]}}, {"charge": "0", "formation_energy_eV": {"HSE06": 0.7, "HISS": 0.51}, "in_HSE06": {"net_spin_moment_mu_B": 1, "atoms": [{"atom": "H243", "bonds_angstrom": {"Ge89": 1.524}, "iao_charge": -0.05}, {"atom": "Ge89", "bonds_angstrom": {"H243": 1.524, "O100": 1.731, "Ge83": 2.464, "Ge86": 2.575}, "bond_angles_degrees": [95.4, 100.2, 103.4, 105.9, 115.6, 130.4], "iao_charge": 0.63, "iao_charge_in_the_clean_stack": 0.9}, {"atom": "O97", "bonds_angstrom": {"Al237": 1.688, "Ge90": 1.748}, "bond_angles_degrees": [130.9], "iao_charge": -0.87, "iao_charge_in_the_clean_stack": -0.78}, {"atom": "O98", "bonds_angstrom": {"Ge96": 1.773, "Ge95": 1.79}, "bond_angles_degrees": [152.4], "iao_charge": -0.82, "iao_charge_in_the_clean_stack": -0.78}, {"atom": "Al156", "bonds_angstrom": {"O130": 1.738, "O106": 1.773, "O234": 1.791, "O227": 1.833}, "bond_angles_degrees": [85.8, 95.8, 99.2, 120.6, 124.9, 128.2], "iao_charge": 1.35, "iao_charge_in_the_clean_stack": 1.33}, {"atom": "O101", "bonds_angstrom": {"Ge90": 1.743, "Al209": 1.827}, "bond_angles_degrees": [128.2], "iao_charge": -0.86, "iao_charge_in_the_clean_stack": -0.79}, {"atom": "Al237", "bonds_angstrom": {"O97": 1.688, "O223": 1.752, "O146": 1.756, "O198": 1.853}, "bond_angles_degrees": [93.3, 96.9, 105.6, 114.2, 115.8, 125.1], "iao_charge": 1.37, "iao_charge_in_the_clean_stack": 1.33}], "new_bonds_angstrom": {"Ge89–H243": 1.52}, "broken_bonds_angstrom": {"Ge89–O97": 3.39, "O98–Al156": 2.54, "O101–Al237": 3.54}, "largest_move_of_a_host_atom_angstrom": {"within 5 Å": 1.51, "beyond": 0.44}, "hirshfeld_spins": {"Ge86": 0.24, "Ge89": 0.07, "Ge85": 0.07, "Ge94": 0.07}, "hyperfine_couplings_MHz": [{"atom": "Ge86", "isotope": "Ge-73", "isotropic": -26.1, "principal_values": [-55.1, -12.4, -11.0]}, {"atom": "Ge94", "isotope": "Ge-73", "isotropic": 17.5, "principal_values": [12.8, 19.2, 20.5]}, {"atom": "Ge85", "isotope": "Ge-73", "isotropic": -7.9, "principal_values": [-17.6, -3.3, -2.6]}, {"atom": "Ge83", "isotope": "Ge-73", "isotropic": -3.4, "principal_values": [-11.7, 0.6, 1.0]}], "localised_orbitals": [{"eV": 0.27, "spin": "down", "filling": 0.0, "share_on_the_near_atoms": 0.42, "largest_shares": {"Ge85": 0.07, "Ge89": 0.07, "Ge94": 0.07}}], "included_correction_for_periodic_images_eV": -0.01, "near_atoms_angstrom": {"H243": [0.0, 0.0, 0.0], "Ge89": [-1.02, -1.13, -0.11], "O97": [1.01, 1.38, 0.95], "O100": [-1.16, -1.79, 1.48], "Ge90": [1.9, 2.11, -0.37], "Al237": [2.07, 2.25], "Ge86": [-2.71, 0.21, -1.52], "Ge83": [0.1, -2.57, -1.77], "O223": [-1.52, 1.93, 2.57], "Ge82": [3.1, 0.44, -1.72], "Ge74": [1.64, -1.06, -3.06], "Ge73": [-1.29, 1.66, -3.04], "Ge81": [0.29, 3.17, -1.89], "O103": [2.02, -3.42, 0.95], "Al168": [-1.08, -2.84, 2.88], "O146": [0.98, 1.9, 3.82], "Ge92": [1.27, -4.23, -0.36], "O101": [2.9, 3.34, 0.34], "O198": [0.28, 3.93, 2.3], "Al209": [3.97, 3.22, 1.82], "Ge96": [-4.25, -3.85], "O234": [4.94, -3.38, 1.69], "O227": [3.53, -4.82, 3.12], "O106": [4.69, 4.79, 1.34], "Ge95": [4.83, 4.9, -0.46], "O130": [-4.67, -4.88, 2.93], "O98": [-5.27, -5.22, -0.12], "Al156": [5.11, -5.08, 2.23]}}, "change of HSE06's formation energy in a cell of twice the area, eV": 0.27, "higher_forms_without_the_electronic_search": {"HSE06": [{"eV_higher": 0.09, "net_spin_moment_mu_B": 1, "new_bonds_angstrom": {"Ge84–H243": 1.52, "Ge92–O206": 1.95}, "broken_bonds_angstrom": {"Ge84–Ge92": 4.05}}], "r²SCAN": [{"eV_higher": 0.09, "net_spin_moment_mu_B": 1, "new_bonds_angstrom": {"Ge92–O206": 1.95, "O103–H243": 1.0}, "broken_bonds_angstrom": {"Ge84–Ge92": 3.87}}, {"eV_higher": 0.36, "net_spin_moment_mu_B": 1, "new_bonds_angstrom": {"Ge83–H243": 1.69, "Ge89–H243": 1.7}, "broken_bonds_angstrom": {"Ge83–Ge89": 3.37}}, {"eV_higher": 0.72, "net_spin_moment_mu_B": 1, "new_bonds_angstrom": {"Ge83–H243": 1.6}}]}}, {"charge": "−1", "formation_energy_eV": {"HSE06": 0.75, "HISS": 0.72}, "in_HSE06": {"net_spin_moment_mu_B": 0, "atoms": [{"atom": "H243", "bonds_angstrom": {"Ge89": 1.526}, "iao_charge": -0.06}, {"atom": "Ge89", "bonds_angstrom": {"H243": 1.526, "O100": 1.747, "Ge83": 2.435, "Ge86": 2.527}, "bond_angles_degrees": [96.4, 97.7, 105.5, 108.1, 114.7, 127.8], "iao_charge": 0.6, "iao_charge_in_the_clean_stack": 0.9}, {"atom": "O97", "bonds_angstrom": {"Al237": 1.684, "Ge90": 1.748}, "bond_angles_degrees": [131.4], "iao_charge": -0.87, "iao_charge_in_the_clean_stack": -0.78}, {"atom": "O101", "bonds_angstrom": {"Ge90": 1.75, "Al209": 1.847}, "bond_angles_degrees": [127.1], "iao_charge": -0.85, "iao_charge_in_the_clean_stack": -0.79}, {"atom": "Al237", "bonds_angstrom": {"O97": 1.684, "O223": 1.749, "O146": 1.758, "O198": 1.857}, "bond_angles_degrees": [93.3, 96.8, 105.1, 113.9, 115.5, 126.1], "iao_charge_in_the_clean_stack": 1.33}], "new_bonds_angstrom": {"Ge89–H243": 1.53}, "broken_bonds_angstrom": {"Ge89–O97": 3.42, "O101–Al237": 3.56}, "largest_move_of_a_host_atom_angstrom": {"within 5 Å": 1.53, "beyond": 0.43}, "included_correction_for_periodic_images_eV": 0.05, "near_atoms_angstrom": {"H243": [0.06, -0.05, -0.1], "Ge89": [-1.04, -1.12, -0.15], "O97": [1.04, 1.38, 0.95], "O100": [-1.13, -1.75, 1.48], "Ge90": [1.89, 2.1, -0.39], "Al237": [0.21, 2.07, 2.25], "Ge86": [-2.77, 0.23, -1.39], "Ge83": [0.08, -2.58, -1.74], "O223": [-1.51, 1.94, 2.56], "Ge82": [3.08, 0.44, -1.75], "Ge74": [1.61, -1.08, -3.06], "Ge73": [-1.33, 1.63, -3.0], "Ge81": [0.26, 3.17, -1.89], "O103": [2.07, -3.43, 0.92], "Al168": [-1.07, -2.81, 2.85], "O146": [0.98, 1.9, 3.82], "Ge92": [1.28, -4.23, -0.38], "O101": [2.92, 3.33, 0.31], "O198": [0.3, 3.93, 2.29], "Al209": [3.99, 3.17, 1.81]}}, "change of HSE06's formation energy in a cell of twice the area, eV": 0.03, "higher_forms_without_the_electronic_search": {"r²SCAN": [{"eV_higher": 0.05, "net_spin_moment_mu_B": 0, "new_bonds_angstrom": {"Ge89–H243": 1.53}, "broken_bonds_angstrom": {"Ge89–O97": 3.43, "O101–Al237": 3.55}}, {"eV_higher": 0.12, "net_spin_moment_mu_B": 0, "new_bonds_angstrom": {"O103–H243": 0.97}, "broken_bonds_angstrom": {"Ge92–O99": 2.6}}, {"eV_higher": 0.74, "net_spin_moment_mu_B": 0, "new_bonds_angstrom": {"Ge83–H243": 1.55, "Ge92–O206": 2.0}, "broken_bonds_angstrom": {"Ge83–Ge92": 2.85, "Ge84–Ge92": 3.56}}, {"eV_higher": 0.83, "net_spin_moment_mu_B": 0, "new_bonds_angstrom": {"Ge84–H243": 1.52, "Ge92–O206": 2.0}, "broken_bonds_angstrom": {"Ge84–Ge92": 4.13}}, {"eV_higher": 1.06, "net_spin_moment_mu_B": 0, "new_bonds_angstrom": {"Ge84–H243": 1.6}}]}}], "agreement_of_the_functionals": {"formation_energies_of_one_sign": "3 of 3"}, "run_times": ["r²SCAN relaxation in our DFT code, 27 runs (242 to 243 atoms): 102 to 1,286 s each on 16 vCPUs (AMD EPYC, Intel Xeon, Intel Xeon 6975P-C, Intel Xeon Platinum 8488C).", "search of the defect's forms with the learned potential PET-MAD, 2 runs (243 atoms): 488 to 1,436 s each on 16 vCPUs (AMD EPYC, Intel Xeon).", "r²SCAN single point with a search for lower states in our DFT code, 5 runs (242 to 243 atoms): 150 to 733 s each on 16 vCPUs (AMD EPYC, Intel Xeon).", "r²SCAN rough single points on the proposed forms in our DFT code, 8 runs (243 atoms): 178 to 699 s each on 16 vCPUs (AMD EPYC 9755, Intel Xeon, Intel Xeon 6975P-C).", "relaxations with a learned potential, and not DFT, 6 runs (243 atoms): 7 to 22 s each on one shared H100.", "HSE06 relaxation in our DFT code, 6 runs (242 to 243 atoms): 231 to 822 s each on 32 vCPUs (AMD EPYC, Intel Xeon).", "HSE06 single point with a search for lower states in our DFT code (242 atoms): 51 s on one H100.", "HSE06 relaxation in our DFT code, 5 runs (243 to 485 atoms): 43 to 126 s each on one H100.", "HSE06 single point with a search for lower states in our DFT code, 4 runs (243 atoms): 1,086 to 2,875 s each on 32 vCPUs (AMD EPYC, AMD EPYC 9755, Intel Xeon).", "HISS single point with a search for lower states in our DFT code, 3 runs (243 atoms): 952 to 1,161 s each on 32 vCPUs (AMD EPYC, Intel Xeon).", "HISS single point with a search for lower states in our DFT code (242 atoms): 83 s on one H200.", "TASK single point with a search for lower states in our DFT code, 4 runs (242 to 243 atoms): 160 to 394 s each on 16 vCPUs (AMD EPYC, Intel Xeon)."]}